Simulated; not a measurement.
{"formula": "Ca2Ni2RhGe2", "space_group": "Pmma", "property": "plasma frequency and Fermi velocity", "method": {"name": "r²SCAN", "program": "The DFT code and BoltzTraP2 26.3.1", "known_error": "In our tests on 28 metals, its plasma frequencies missed the measured ones by 13% in the median and were mostly too high, most of all in the magnets Fe and FeSn, at 1.7 and 2.6 times the measured."}, "notes": ["BoltzTraP2 interpolated the bands from 924 irreducible k-points. The sums over the Fermi surface are at 300 K, without spin–orbit coupling. The plasma frequency is Drude's, unscreened. All electrons are taken to have one mean free path λ, which isn't calculated. Correlations that make electrons heavier are left out."], "structure": {"cell": {"a": 9.136, "b": 4.056, "c": 6.954}, "sites": [["Ca", "2a", 0, 0, 0], ["Ca", "2f", 0.25, 0.5, 0.3374], ["Ni", "4j", 0.0676, 0.5, 0.6562], ["Rh", "2e", 0.25, 0, 0.6855], ["Ge", "2c", 0, 0, 0.5], ["Ge", "2f", 0.25, 0.5, 0.899]], "relaxed_in": "r²SCAN", "starting_structure": "a calculated one, made by putting other elements into a structure from the Materials Project or the Crystallography Open Database and relaxing it with the learned potential PET-OMat"}, "values": {"plasma_frequency_eV": 2.39, "rms_fermi_velocity_1e5_m_per_s": 2.89, "resistivity_times_mean_free_path_1e-16_ohm_m2": 26.1, "lowest_plasma_frequency_eV": 1.32, "highest_plasma_frequency_eV": 3.27, "resistivity_times_mean_free_path_along_best_axis_1e-16_ohm_m2": 14.9, "resistivity_times_mean_free_path_along_worst_axis_1e-16_ohm_m2": 70.0}, "ground_state": {"method": "r²SCAN", "program": "dft", "energy_above_hull_meV_per_atom": 39, "magnetic_order": "none"}, "notes_on_the_results": {"notes": ["The plasma frequency is 3.27 eV along b, 2.17 along a and 1.32 along c, with a root mean square of 2.39. On their own k-mesh, these sums have 0.48 states per eV and atom at the Fermi level.", "The resistivity times λ is 14.9 × 10⁻¹⁶ Ω m² along b, 30.0 along a and 70.0 along c, with a harmonic mean of 26.1."]}, "run_times": {"this_property": ["r²SCAN single point with band energies, 7 runs (14 atoms, 168 k-points): from 14 s (bands at 376 k-points) to 50 s (bands at 924 k-points) on 16 vCPUs (AMD EPYC), summing to 2.8 min.", "BoltzTraP2, band interpolation and Boltzmann transport, 4 runs (14 atoms): from 4 s (8 bands, 65 irreducible k-points) to 8 s (9 bands, 924 irreducible k-points) on 4 vCPUs (AMD EPYC), summing to 20 s.", "Together these used 47 vCPU-minutes."]}}